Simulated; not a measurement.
{"material": "amorphous Sb₄₈Ge₁₃Ga₈Te₃₁", "family": "selector and phase-change alloys", "design": {"base": "Sb", "second": "Te", "second_percent": 31, "third": "Ge", "third_percent": 13, "fourth": "Ga", "fourth_percent": 8}, "nominal_atomic_percent": {"Ga": 8.0, "Ge": 13.0, "Sb": 48.0, "Te": 31.0}, "method": "One cell of this glass, which learned potentials quenched from the melt and DFT then relaxed. One cell's values scatter about the glass's. The melts were cooled under a load, which was chosen to bring six trial glasses near their measured densities. So fast a quench leaves more disorder than a real glass has, and the composition may really crystallise or unmix. VASP then calculated the cells in r²SCAN+rVV10 at one k-point, without spin. A cell counts as relaxed if no force is over 0.15 eV/Å. A learned potential proposes how the ions follow a strain or a field, and directions in which it slides are pinned. That can leave one cell's modulus a fifth too high. The moduli are Voigt's averages, an upper bound. Neighbours are counted within 0.4 Å of the sum of their covalent radii but not across four-membered rings, and their means are over the atoms. The mean bond length averages each kind of bond's median. The formation energy is from the elements' crystals and molecules, whose runs had their own cutoff and k-meshes, with no correction. The electrons' responses are plain r²SCAN's. The spectrum is of independent electrons on a finer mesh, with the empty bands raised by HSE06's shift. Tauc's line is fitted where α is 100,000 to 400,000 per cm. The index is at 1550 nm, from that spectrum alone. The index leaves out the defects' absorption, below the Tauc gap or under 0.25 eV in r²SCAN. A nearly gapless cell's index can be a fifth from the others'.", "check_against_measurements": {"summary": "Against measurements on chalcogenide films and glasses, this method's mean error, and its root-mean-square error in a change, were: density 3% low and 4% (32 cases, and 1 with no value); Young's modulus 14% low and 20% (32 cases); index 7% high and 11% (18 cases); dielectric constant κ 4% high and 24% (8 cases, and 2 with no value); Tauc gap 22% low and 29% (27 cases). Over amorphous materials of all sorts, they were 1% high and 2% for 50 bond lengths, and 1% high and 13% for 53 coordination numbers. Between like materials the Tauc gap did no better than predicting no change. There were too few cases to judge dielectric constant κ. No formation energy or thermal conductivity was compared.", "properties": {"density": {"bar": "met", "least_change_taken_as_resolved": "10%"}, "Young's modulus": {"bar": "missed, with an error in a change of 20%, against a bar of 13% and 44% for predicting no change", "least_change_taken_as_resolved": "22%"}, "refractive index": {"bar": "missed, with an error in a change of 11%, against a bar of 3.5% and 22% for predicting no change", "least_change_taken_as_resolved": "13%"}, "mean bond length": {"bar": "missed, with an error in a change of 2.7% among films, against a bar of 2% and 22% for predicting no change", "least_change_taken_as_resolved": "4%"}, "mean coordination number": {"bar": "missed, with an error in a change of 13% (15% among films), against a bar of 10% and 69% for predicting no change", "least_change_taken_as_resolved": "17%"}}, "failed": {"Tauc gap, between like materials": "an error in a change of 29%, against a bar of 9% and 24% for predicting no change"}}, "doubts": ["Its gap in r²SCAN is under 0.25 eV on the spectrum's finer mesh, and defect levels often inflate such a cell's ε∞, which here is 28.0."], "atoms_in_the_cell": {"Ga": 8, "Ge": 13, "Sb": 48, "Te": 31}, "density_g_per_cm3": 5.835, "youngs_modulus_gpa": 30.26, "mean_coordination": 3.1, "mean_bond_length_angstrom": 2.806, "formation_energy_ev_per_atom": 0.027, "refractive_index": 5.319, "tauc_gap_ev": 0.441, "bulk_modulus_gpa": 21.902, "shear_modulus_gpa": 11.916, "electronic_dielectric_constant": 27.998, "hse06_gap_between_levels_at_gamma_ev": 0.514, "failures": [], "structure_from_the_learned_potential": {"cubic_cell_side_angstrom": 14.659, "positions_angstrom": {"Ga": [[6.816, 12.45, 6.526], [1.194, 8.654, 4.062], [14.052, 11.682, 3.191], [9.11, 5.22, 6.029], [13.767, 2.689, 3.57], [2.514, 11.977, 1.952], [13.364, 9.521, 6.673], [6.513, 0.035, 9.865]], "Ge": [[11.527, 13.256, 11.516], [4.064, 0.333, 9.184], [5.677, 7.962, 12.702], [1.474, 1.956, 6.491], [11.132, 7.772, 9.021], [3.378, 7.088, 12.821], [11.743, 2.479, 0.729], [13.963, 7.002, 3.964], [3.831, 3.447, 10.573], [5.922, 8.124, 6.402], [11.084, 1.182, 8.533], [9.602, 0.078, 12.084], [11.633, 6.788, 2.978]], "Sb": [[8.074, 2.671, 0.526], [8.821, 4.443, 12.978], [2.656, 5.042, 5.653], [0.882, 3.619, 13.005], [9.848, 2.912, 4.933], [4.524, 3.185, 4.508], [13.155, 3.581, 11.316], [8.667, 8.262, 1.034], [5.809, 1.606, 13.797], [9.907, 0.551, 0.036], [7.025, 6.368, 14.359], [4.963, 0.146, 1.536], [2.933, 2.049, 2.343], [13.939, 7.821, 12.812], [9.952, 7.595, 5.143], [11.542, 4.038, 2.952], [3.555, 7.611, 4.731], [14.627, 0.205, 10.027], [9.071, 0.53, 6.965], [12.326, 13.509, 8.943], [11.392, 7.627, 0.402], [2.163, 5.412, 11.153], [0.706, 6.147, 8.49], [13.235, 6.379, 10.424], [7.781, 6.475, 9.097], [13.683, 0.966, 5.553], [7.023, 0.951, 3.453], [2.383, 9.569, 9.828], [8.539, 13.342, 2.456], [12.156, 2.986, 6.864], [14.653, 5.746, 0.064], [11.952, 10.728, 12.326], [10.898, 13.158, 5.786], [3.325, 12.21, 5.436], [10.976, 14.62, 3.318], [11.219, 10.624, 0.461], [7.412, 2.471, 9.162], [9.897, 2.298, 10.659], [6.294, 8.942, 10.304], [5.103, 7.381, 2.388], [4.593, 11.167, 10.943], [8.334, 10.774, 14.33], [0.178, 12.272, 13.38], [4.217, 3.855, 0.534], [1.809, 9.208, 12.623], [2.776, 6.367, 0.604], [6.063, 4.699, 2.58], [9.086, 10.283, 11.561]], "Te": [[10.099, 4.936, 8.537], [8.659, 8.831, 7.683], [4.635, 11.09, 3.164], [8.663, 11.602, 4.867], [13.327, 0.101, 12.754], [0.803, 4.798, 3.509], [11.694, 4.574, 13.708], [4.31, 2.738, 8.105], [8.235, 13.009, 8.693], [0.803, 9.902, 1.743], [4.152, 7.394, 9.074], [5.038, 10.312, 13.712], [7.353, 8.438, 4.03], [13.057, 6.801, 6.461], [12.599, 13.088, 1.457], [7.099, 13.798, 12.339], [12.745, 10.039, 9.129], [9.8, 7.551, 11.441], [3.052, 1.131, 11.521], [1.271, 9.966, 6.341], [0.377, 3.283, 8.715], [6.53, 5.316, 6.615], [5.424, 14.493, 5.647], [12.223, 10.322, 4.437], [14.23, 1.739, 1.15], [1.222, 12.435, 10.778], [1.183, 13.553, 3.68], [2.663, 13.28, 14.392], [1.935, 14.193, 7.716], [5.048, 10.812, 7.41], [6.279, 4.14, 11.291]]}}, "structure_relaxed_by_dft": {"cubic_cell_side_angstrom": 14.761, "positions_angstrom": {"Ga": [[6.925, 12.467, 6.617], [1.177, 8.714, 4.163], [14.126, 11.694, 3.189], [9.058, 5.218, 5.985], [13.903, 2.816, 3.584], [2.551, 11.917, 1.928], [13.416, 9.541, 6.7], [6.584, 0.038, 9.974]], "Ge": [[11.646, 13.486, 11.559], [4.118, 0.199, 9.136], [5.814, 7.96, 12.567], [1.597, 1.766, 6.318], [11.156, 7.936, 9.051], [3.48, 7.083, 12.679], [11.881, 2.7, 0.553], [14.036, 7.062, 4.118], [3.911, 3.241, 10.697], [5.677, 8.182, 6.507], [11.081, 1.311, 8.534], [9.709, 0.162, 12.27], [11.723, 6.802, 3.09]], "Sb": [[8.172, 2.695, 0.478], [8.858, 4.528, 13.076], [2.708, 4.999, 5.662], [0.949, 3.425, 13.426], [9.709, 2.926, 4.734], [4.724, 3.315, 4.467], [13.231, 3.16, 11.915], [8.935, 8.264, 1.056], [5.909, 1.576, 13.826], [10.037, 0.576, 0.164], [7.152, 6.503, 14.439], [4.949, 0.144, 1.476], [3.065, 2.192, 2.366], [13.998, 7.569, 12.664], [9.892, 7.644, 5.189], [11.617, 4.051, 2.938], [3.559, 7.569, 4.734], [14.67, 1.07, 10.482], [9.157, 0.484, 6.904], [12.726, 14.095, 9.134], [11.813, 7.82, 0.553], [2.186, 5.118, 11.393], [0.83, 5.85, 8.898], [13.222, 5.77, 10.522], [7.75, 6.552, 9.146], [13.78, 0.947, 5.439], [7.012, 0.868, 3.414], [2.262, 9.96, 10.026], [8.668, 13.532, 2.317], [12.089, 2.991, 6.663], [0.099, 5.785, 0.049], [11.903, 10.908, 12.277], [10.948, 13.149, 5.888], [3.282, 12.376, 5.517], [11.067, 14.737, 3.489], [11.35, 10.873, 0.419], [7.505, 2.484, 9.273], [9.971, 2.398, 10.753], [6.188, 9.223, 10.166], [5.175, 7.523, 2.398], [4.531, 11.345, 11.241], [8.429, 10.831, 14.57], [0.269, 12.06, 13.342], [4.351, 3.995, 0.507], [1.706, 9.086, 12.688], [2.887, 6.502, 0.456], [6.256, 4.883, 2.541], [9.07, 10.434, 11.724]], "Te": [[10.037, 4.979, 8.511], [8.843, 8.842, 7.73], [4.648, 11.14, 3.223], [8.756, 11.629, 4.945], [13.561, 14.602, 13.05], [0.827, 4.9, 3.52], [11.523, 5.189, 14.077], [4.243, 2.712, 8.18], [8.332, 13.166, 8.774], [0.802, 9.876, 1.764], [4.198, 7.523, 9.033], [5.036, 10.173, 13.84], [7.38, 8.631, 4.014], [13.172, 6.849, 6.616], [12.649, 13.237, 1.546], [7.254, 13.898, 12.464], [12.598, 10.263, 9.065], [9.821, 7.718, 11.488], [3.311, 0.888, 11.666], [1.232, 10.05, 6.42], [0.162, 3.165, 8.211], [6.521, 5.408, 6.686], [5.52, 14.504, 5.674], [12.275, 10.331, 4.422], [14.343, 1.795, 1.175], [0.864, 12.461, 10.644], [1.213, 13.582, 3.617], [2.673, 13.169, 14.405], [1.857, 14.247, 7.813], [5.056, 10.974, 7.553], [6.319, 4.145, 11.324]]}}, "run_times": ["melt and quench on a learned NEP in LAMMPS, and an anneal on PET-MAD-S 1.6, 6 runs (100 atoms): 1,151 to 1,343 s each on 4 vCPUs (AMD EPYC).", "r²SCAN+rVV10 relaxation in VASP, 6 runs (100 atoms): 740 to 1,686 s each on 16 vCPUs (AMD EPYC, Intel Xeon).", "r²SCAN response to a field in VASP, with no result, 3 runs: 130 to 15,868 s each on 16 vCPUs (AMD EPYC).", "r²SCAN+rVV10 elastic constants in VASP, 6 runs (100 atoms): 617 to 1,527 s each on 16 vCPUs (AMD EPYC, Intel Xeon).", "HSE06 levels in VASP, 4 runs (100 atoms): 177 to 391 s each on 16 vCPUs (AMD EPYC).", "r²SCAN optical spectrum in VASP, 4 runs (100 atoms): 406 to 779 s each on 16 vCPUs (AMD EPYC, Intel Xeon).", "r²SCAN response to a field in VASP (100 atoms): 6,079 s on 16 vCPUs (AMD EPYC).", "r²SCAN+rVV10 force constants in VASP (100 atoms): 907 s on 16 vCPUs (AMD EPYC)."]}